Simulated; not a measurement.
{"formula": "Ba3Cr2NbO9", "space_group": "P-3m1", "property": "electric field gradients and quadrupole couplings", "method": {"name": "r²SCAN+U (U = 1 eV on Cr)", "program": "dft", "known_error": "In our tests on 74 crystals, none a known magnet or with a U, 83 quadrupole couplings lay typically 10% from the measured ones, but small ones can be far off, and in four salts with nearly degenerate d orbitals Fe's Mössbauer splittings were mostly 1.6 to 3 times too large."}, "notes": ["The gradients are for atoms at rest. Vzz is the tensor's principal value of largest size. A coupling is the size of eQVzz/h, for the isotope's tabulated quadrupole moment Q (Stone, IAEA, INDC(NDS)-0833, 2021). A site's number counts its element's sites in the structure's order.", "The remaining notes are on the crystal's structure and ground state.", "r²SCAN+U can choose the wrong magnetic order, or give one to a crystal that really has none."], "caution": "Some of these results are doubtful; see the notes after them.", "values": {"sites": {"Ba1": {"Vzz_1e21_V_per_m2": 3.93, "asymmetry": 0.61, "isotope": "137Ba", "quadrupole_coupling_size_MHz": 22.4, "highest_NQR_line_MHz": 11.9}, "Ba2": {"Vzz_1e21_V_per_m2": 2.03, "asymmetry": 0.66, "isotope": "137Ba", "quadrupole_coupling_size_MHz": 11.6, "highest_NQR_line_MHz": 6.19}, "Cr": {"Vzz_1e21_V_per_m2": -4.12, "asymmetry": 0.12, "isotope": "53Cr", "quadrupole_coupling_size_MHz": 15.0, "highest_NQR_line_MHz": 7.49}, "Nb": {"Vzz_1e21_V_per_m2": -1.56, "asymmetry": 0.02, "Vzz_axis": "towards a neighbouring O", "isotope": "93Nb", "quadrupole_coupling_size_MHz": 12.0, "highest_NQR_line_MHz": 2.01}, "O1": {"Vzz_1e21_V_per_m2": 9.14, "asymmetry": 0.01, "isotope": "17O", "quadrupole_coupling_size_MHz": 5.66, "highest_NQR_line_MHz": 1.7}, "O2": {"Vzz_1e21_V_per_m2": 4.41, "asymmetry": 0.32, "isotope": "17O", "quadrupole_coupling_size_MHz": 2.73, "highest_NQR_line_MHz": 0.802}}}, "structure": {"cell": {"a": 5.645, "c": 6.922}, "sites": [["Ba", "1a", 0, 0, 0], ["Ba", "2d", "1/3", "2/3", 0.3263], ["Cr", "2d", "1/3", "2/3", 0.8421], ["Nb", "1b", 0, 0, 0.5], ["O", "3e", 0.5, 0, 0], ["O", "6i", 0.1671, 0.8329, 0.6671]], "relaxed_in": "r²SCAN+U (U = 1 eV on Cr)", "starting_structure": "a calculated one from the Alexandria database"}, "ground_state": {"method": "r²SCAN+U", "program": "dft", "energy_above_hull_meV_per_atom": 46, "magnetic_order": "antiferromagnetic", "kind_of_order_is_decided_in_this_method": false}, "notes_on_the_results": {"notes": ["By Löwdin's projections, Nb's d orbitals hold 3.12 electrons, and dxy + dx²−y² − (dxz + dyz)/2 − dz² is −0.02, with z along the axis of Vzz. These counts move charge from anions to cations, so they compare only between sites with like neighbours, and to about 0.03 electron. A positive imbalance makes Vzz more positive, but uneven p orbitals, which aren't counted, often outweigh it.", "At Ba1, Ba2, Cr, O1 and O2, a coarser mesh of k-points may change the gradient by up to a quarter, or by 0.04 × 10²¹ V/m² where it is small.", "The gradients are those of the magnetic state, whose order, uneven filling of the orbitals or slight distortion can give a site a gradient or an asymmetry that the structure's symmetry forbids. Where it makes a site's atoms differ, the largest is given. Vzz runs from −7.37 to +9.14 at O1. An NQR line leaves out the hyperfine field of that order, which would split it.", "The remaining notes are on the crystal's structure and ground state.", "The magnetic order is undecided, since the states that were compared may fill their orbitals differently.", "In its magnetic order, a distortion strains the crystal by up to 0.9% and shifts atoms by up to 0.03 Å, which is averaged out in the structure that is given.", "The electrons with a U may settle in several states, and this is the lowest that a search found in this cell.", "The ground state's Fermi level lies about 0.3 eV below a gap of about 1.4 eV, with 2 holes between them for every 30 atoms.", "The crystal comes out as a metal with its U, which suits insulators: a U favours moments, and an order of charges or orbitals that would open a gap can be missed."]}, "run_times": {"this_property": ["r²SCAN+U single point with electric field gradients, 2 runs (30 atoms, spin-polarised): 38 s (288 k-points) and 71 s (135 k-points) on 16 vCPUs (AMD EPYC).", "r²SCAN+U single point (30 atoms, 144 k-points, spin-polarised): 55 s on 16 vCPUs (AMD EPYC).", "Together these used 44 vCPU-minutes."]}}